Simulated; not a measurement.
{"formula": "BaPbCdBr6", "space_group": "P-31c", "property": "electric field gradients and quadrupole couplings", "method": {"name": "r²SCAN+rVV10", "program": "dft", "known_error": "In our tests on 74 crystals, 83 quadrupole couplings of various elements lay typically 10% from the measured ones, and within 25% four times in five, though small ones can be far off."}, "notes": ["The gradients are for atoms at rest. Vzz is the tensor's principal value of largest size. A coupling is the size of eQVzz/h, for the isotope's tabulated quadrupole moment Q (Stone, IAEA, INDC(NDS)-0833, 2021).", "Spin–orbit coupling is left out, which can move the gradients at and beside Pb. In our tests it moved some heavy elements' by next to nothing, and Bi's in Bi₂Se₃ by over half.", "We haven't compared a gradient at Pb with measurement, so the known error doesn't cover it.", "The remaining notes are on the crystal's structure and ground state.", "Without spin–orbit coupling, the gap in r²SCAN+rVV10 of a halide of Tl or Pb is typically about 10% too narrow.", "With spin–orbit coupling a gap in r²SCAN+rVV10 is usually too narrow, so it needn't be nearer the real one than the gap without."], "structure": {"cell": {"a": 7.451, "c": 13.526}, "sites": [["Ba", "2b", 0, 0, 0], ["Pb", "2c", "1/3", "2/3", 0.25], ["Cd", "2d", "2/3", "1/3", 0.25], ["Br", "12i", 0.0244, 0.3734, 0.6291]], "relaxed_in": "r²SCAN+rVV10", "starting_structure": "a calculated one from the Alexandria database"}, "values": {"sites": {"Ba": {"Vzz_1e21_V_per_m2": 1.04, "asymmetry": 0.0, "isotope": "137Ba", "quadrupole_coupling_size_MHz": 5.91, "highest_NQR_line_MHz": 2.95}, "Pb": {"Vzz_1e21_V_per_m2": 3.54, "asymmetry": 0.0}, "Cd": {"Vzz_1e21_V_per_m2": -0.43, "asymmetry": 0.0}, "Br": {"Vzz_1e21_V_per_m2": -14.8, "asymmetry": 0.42, "Vzz_axis": "at 86° to its shortest bond (to Cd)", "isotope": "79Br", "quadrupole_coupling_size_MHz": 111, "highest_NQR_line_MHz": 57.0}}}, "ground_state": {"method": "r²SCAN+rVV10", "program": "dft", "energy_above_hull_meV_per_atom": 71, "magnetic_order": "none"}, "notes_on_the_results": {"notes": ["By Löwdin's projections, Br's p orbital along the axis of Vzz holds 1.92 electrons, and the two across it 1.79 each on average. These counts move charge from anions to cations, so they compare only between sites with like neighbours, and to about 0.03 electron. In our tests an imbalance of under 0.2 electron followed the gradient poorly."]}, "run_times": {"this_property": ["r²SCAN+rVV10 single point with electric field gradients (18 atoms, 75 k-points): 19 s on 16 vCPUs (Intel Xeon).", "r²SCAN+rVV10 single point (18 atoms, 75 k-points): 26 s on 16 vCPUs (Intel Xeon).", "Together these used 12 vCPU-minutes."]}}